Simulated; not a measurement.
{"formula": "Mn3Sn2", "space_group": "Pnma", "property": "dilute substitutional solute", "of": {"solute": "Al"}, "method": {"name": "r²SCAN supercell, relaxed in a fixed cell and corrected for its strain", "program": "dft", "known_error": "In pure non-magnetic metals, plain r²SCAN missed 22 measured heats of solution by 0.13 eV on average and up to 0.5, 32 changes of volume by 0.6 Å³ and up to 3.8, with transition metals' the worst, and 18 bindings with a vacancy by 0.07 eV and up to 0.2, and all three heats at saturation were 0.3 to 0.7 eV too high; no compound was checked; no magnet was checked in this functional."}, "notes": ["One atom of Al took the place of one of Sn or Mn in a ferromagnetic supercell of 60 atoms that repeats every 9.4 Å, and the atoms were relaxed in the fixed cell. Each of four unlike sites was calculated.", "An element's sites are numbered in the order in which the structure lists them.", "The values leave out spin–orbit coupling.", "The remaining notes are on the crystal's structure and ground state.", "r²SCAN can give a metal moments that are too large, or that the real one lacks, and can choose the wrong order.", "r²SCAN's large moments on Mn made several metals' volumes over 5% too large in our tests."], "caution": "The crystal's structure or ground state is in some doubt; see the notes after the results.", "structure": {"cell": {"a": 7.609, "b": 5.597, "c": 8.669}, "sites": [["Mn", "4c", 0.0892, 0.25, 0.1209], ["Mn", "8d", 0.2339, 0.5074, 0.8691], ["Sn", "4c", 0.4019, 0.25, 0.6408], ["Sn", "4c", 0.4388, 0.25, 0.0954]], "relaxed_in": "r²SCAN", "starting_structure": "a calculated one from the Materials Project"}, "values": {"replaces": "Sn", "site": ["Sn", "4c", 0.4019, 0.25, 0.6408], "heat_of_solution_from_its_element_eV": -0.05, "chemical_potential_of_the_replaced_atom_for_that_heat_from_its_element_eV": -0.08, "heat_of_solution_at_saturation_eV": 0.55, "change_of_volume_Å3_per_solute_atom": -5.8, "solute_moment_μB": -0.2}, "ground_state": {"method": "r²SCAN", "program": "dft", "energy_above_hull_meV_per_atom": 0, "magnetic_order": "ferromagnetic", "kind_of_order_is_decided_in_this_method": false}, "notes_on_the_results": {"notes": ["Its heat of solution on Sn1 is −0.05 eV, counted from fcc Al (space group Fm-3m), so dissolving it gives off heat. That is for the growth of the host that favours the solute most, with a chemical potential, counted from the element at 0 K, of −0.08 eV for Sn, in equilibrium with solid Mn₃Sn (structure by analogy). The heat would be −0.04 eV on Sn2, 0.12 eV on Mn2 and 0.39 eV on Mn1, in the growth that favours each. So those differences needn't be site preferences. The Al prefers the site of Sn1 to that of Mn2 by 0.22 eV where the host is grown poorest in Sn, and the site of Sn1 to that of Mn2 by 0.08 eV where it is poorest in Mn. At saturation the heat on Sn1 is 0.55 eV, with chemical potentials, counted from the elements at 0 K, of −0.60 eV for Al and −0.08 eV for Sn, in equilibrium with solid Mn₃Sn (structure by analogy) and solid MnAl from the Materials Project. That heat depends on how stable solid Mn₃Sn really is, for which only a predicted structure was used. The higher the heat at saturation, the less dissolves.", "With the Al on Sn1, relaxing moves the nearest atoms: 9 Mn by 0.06 Å inwards on average. The Al ends 0.04 Å off the site, and as nearest neighbours has 9 Mn at 2.57 to 2.86 Å. By the cell's stress and the host's bulk modulus, each atom of Al would shrink the crystal by 5.8 Å³, or 32% of a mean atom's volume. The Al has a moment of 0.19 μB, against the host's. It changes the crystal's net moment by +0.49 μB.", "On Sn2 the Al would change the volume by −4.8 Å³, has a moment of 0.16 μB against the host's, and has 8 Mn at 2.58 to 2.93 Å. On Mn2 it would change the volume by −1.2 Å³, has next to no moment, and has 5 Mn at 2.69 to 2.84 Å and 6 Sn at 2.80 to 3.14 Å. On Mn1 it would change the volume by +3.9 Å³, has next to no moment, and has 5 Sn at 2.76 to 2.86 Å and 6 Mn at 2.77 to 2.86 Å.", "No site between the atoms was calculated. Each cell was relaxed again after the Al had been pushed 0.3 Å off its place, so that no symmetry could hold it. That gained no more than 0.02 eV. A lower form may still have been missed. Zero-point motion and the entropy of vibrations are left out.", "The remaining notes are on the crystal's structure and ground state.", "Learned potentials relaxed some other structures of this formula and put them higher, and DFT didn't calculate them, so one may still be lower.", "The magnetic order is undecided, since the lowest states are too close to rank with confidence."]}, "run_times": {"this_property": ["Choice of a supercell: 3 s on 16 vCPUs (AMD EPYC).", "r²SCAN single point (20 atoms, 420 k-points, spin-polarised): 4.6 min on 16 vCPUs (AMD EPYC).", "r²SCAN single point, 6 runs (spin-polarised): from 4.1 min (20 atoms, 420 k-points) to 15 min (60 atoms, 140 k-points) on 16 vCPUs (AMD EPYC), summing to 62 min.", "r²SCAN relaxation in a fixed cell, 12 runs (60 atoms, 18 k-points, spin-polarised): from 2.5 min (4 steps) to 3.5 min (5 steps) on 16 vCPUs (AMD EPYC), summing to 36 min.", "Together these used 27 vCPU-hours.", "Its runs, timed or not, include those on the perfect crystal, but not any shared ones behind its elements' energies and its competing phases."]}}